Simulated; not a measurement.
{"formula": "Ag7Te5", "space_group": "C2/m", "property": "orbital make-up of the electronic states", "method": {"name": "r²SCAN+rVV10, with Löwdin's projections of the states", "program": "our DFT code", "known_error": "In our tests on 61 crystals, our DFT code and VASP agreed within 0.05 eV on a centre and 1 point on a share nine times in ten, but another choice of orbitals often changes a share by 10 to 60% of itself, and typically moves a centre by 0.1 eV, or by 0.3 for an early metal's d and 0.7 for a metal's p."}, "notes": ["Our DFT code projects the states on free atoms' orbitals, made orthogonal by Löwdin's method, and our own script averages over energy, so counts and shares are approximate.", "A shell's centre is the mean energy of the middle 80% of its filled states, over all its element's atoms, and its marks are the means around their 10% and 90% points. Its count includes its share of the bonds, so a formally empty shell has one too.", "Energies are from the Fermi level, and states are counted down to −12 eV, or −17 for Te 5s and Te 5p. A shell may have gaps between its marks, so its centre is a mean and needn't be a level. Weight in a distant band can pull a mark far out, and the centre too.", "Densities of states are of both spins, and are converged to about 5%, except beside narrow peaks and in dips. Those at the Fermi level are averaged over about 0.1 eV, so beside a steep edge they take in its tail.", "The rest of the states lies in shells that aren't named, such as most elements' outer s, or in no orbital, as between the atoms. Most metals' empty p shells aren't projected on, so their neighbours' counts and shares take in part of that weight.", "These states are calculated without spin–orbit coupling, which would split Te 5p."], "structure": {"cell": {"a": 13.658, "b": 4.044, "c": 10.918, "beta": 100.71}, "sites": [["Ag", "2a", 0, 0, 0], ["Ag", "4i", 0.1474, 0, 0.575], ["Ag", "4i", 0.2444, 0, 0.8336], ["Ag", "4i", 0.4493, 0, 0.7476], ["Te", "2d", 0, 0.5, 0.5], ["Te", "4i", 0.2034, 0, 0.3264], ["Te", "4i", 0.3792, 0, 0.0753]], "relaxed_in": "r²SCAN+rVV10", "starting_structure": "a calculated one from the Alexandria database"}, "values": {"filled_shells": {"Ag 4d": {"electrons_per_atom": 9.9, "centre_eV": -4.37, "lower_mark_eV": -5.3, "upper_mark_eV": -3.1}, "Te 5s": {"electrons_per_atom": 1.9, "centre_eV": -11.44, "lower_mark_eV": -12.0, "upper_mark_eV": -6.9}, "Te 5p": {"electrons_per_atom": 4.6, "centre_eV": -2.9, "lower_mark_eV": -5.6, "upper_mark_eV": -0.5}}, "states_at_the_fermi_level_per_eV_per_atom": 0.43, "mean_states_per_eV_per_atom_in_ranges_from_the_fermi_level": {"−1.5 to 0 eV": 0.55, "−0.3 to 0 eV": 0.49, "0 to 0.3 eV": 0.34, "0 to 1.5 eV": 0.2}, "shares_at_the_fermi_level_percent": {"Te 5p": 74, "Ag 4d": 17, "Te 5s": 1, "the rest": 8}, "states_at_the_fermi_level_per_eV_per_atom_of_its_element": {"Ag 4d": 0.13, "Te 5s": 0.009, "Te 5p": 0.76}}, "ground_state": {"method": "r²SCAN+rVV10", "program": "our DFT code", "energy_above_hull_meV_per_atom": 85, "magnetic_order": "none"}, "notes_on_the_results": {"notes": ["Within 1.5 eV of the Fermi level the density of states, per eV and atom and averaged over about 0.1 eV, is highest (0.66) at −1.10 eV. Within 1.5 eV of the Fermi level it is lowest (0.069) at +1.40 eV."]}, "run_times": {"this_property": ["Our DFT code, r²SCAN+rVV10 single point with density of states (12 atoms, 324 k-points, 1,734-point k-mesh for the density of states): 91 s on 16 vCPUs (Intel Xeon)."]}}